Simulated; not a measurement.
{"formula": "Ca2P2O7", "space_group": "C2/m", "property": "large polarons", "method": {"name": "r²SCAN, by Fröhlich's model and Feynman's solution of it, from the band masses, the Born charges and the vibrations at Γ", "program": "dft", "known_error": "In our tests on six simple semiconductors and halides, the electrons' coupling lay within 20% of the value that follows from measurements in five (listed by Devreese, arXiv:cond-mat/0004497) and was half of it in CuCl (whose measured phonon we took from memory), and holes, edges of d or f bands and compounds of Pb, Bi or Po weren't tested."}, "notes": ["Masses are in electron masses, at the polar phonons' energy from each band edge, and α is the Fröhlich coupling. The model leaves out short-range forces, which can trap a carrier whatever its α.", "Here k is in the reciprocal vectors of the cell that is given.", "The remaining notes are on the crystal's structure and ground state.", "The gap in r²SCAN is typically 20 to 30% too narrow, by our tests."], "caution": "Some of these results are doubtful; see the notes after them.", "values": {"electron_frohlich_coupling": 2.65, "electron_polaron_binding_meV": 184, "electron_polaron_mass_m_e": 0.92, "hole_frohlich_coupling": 6.24, "hole_polaron_binding_meV": null, "hole_polaron_mass_m_e": null, "mean_longitudinal_polar_phonon_meV": 67}, "structure": {"cell": {"a": 6.875, "b": 9.127, "c": 4.659, "beta": 100.85}, "sites": [["Ca", "4g", 0, 0.3083, 0], ["P", "4i", 0.214, 0, 0.413], ["O", "2c", 0, 0, 0.5], ["O", "4i", 0.3599, 0, 0.7012], ["O", "8j", 0.2263, 0.1388, 0.2355]], "relaxed_in": "r²SCAN", "starting_structure": "a calculated one from the Open Quantum Materials Database"}, "ground_state": {"method": "r²SCAN", "program": "dft", "energy_above_hull_meV_per_atom": 21, "magnetic_order": "none"}, "notes_on_the_results": {"notes": ["ε∞ is 2.64 and ε₀ is 7.19, and 1/ε∞ − 1/ε₀, as a mean over directions, is 0.239. The longitudinal polar modes that screen most lie between 32 and 148 meV. One mean stands for them only roughly.", "Electrons, at Γ: the conductivity mass is 0.54, and α uses ⟨√m⟩² = 0.54. Summed over the polar modes, α is 2.65, and with a mean phonon of 67 meV the length √(ħ/2mω) is 10.3 Å. The polaron is bound by 184 meV, and its mass is 0.92.", "Holes, at the zone-boundary point k = (0, 0, 0.5): the conductivity mass is 2.7, and α uses ⟨√m⟩² = 3.0. Summed over the polar modes, α is 6.24, and with a mean phonon of 68 meV the length √(ħ/2mω) is 4.3 Å. The polaron is bound by 477 meV, and its mass is 44. With the band's anisotropy, the coupling is taken to add to the polaron's mass as α = 7.15 would in a round band. By direction and band, the masses run from about 1.9 to 8.7 or more, so one mass stands for them only roughly. The polaron's binding and mass count as no value, since so strongly coupled a carrier may well trap itself and hop, which a large polaron's model doesn't describe.", "The remaining notes are on the crystal's structure and ground state.", "The crystal's relaxation began in space group Cm with 11 atoms in the primitive cell, and ended within 0.03 Å of the higher symmetry of space group C2/m.", "The crystal lies 21 meV per atom above another structure of this formula, in space group P4_1."]}, "run_times": {"this_property": ["r²SCAN DFPT Γ-point phonons, permittivity and Born charges with their ground state (11 atoms, 75 k-points, further k-points of its own for the field's response): 9 s on 16 vCPUs (AMD EPYC).", "r²SCAN single point with band energies, 2 runs (11 atoms, 75 k-points, bands at 105 k-points): 18 to 19 s each on 4 vCPUs (Intel Xeon).", "Together these used 4.9 vCPU-minutes."]}}